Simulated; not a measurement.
{"material": "amorphous SiO₂/largely crystalline HfO₂ with an oxide layer of 50% Mg and 50% Zr", "family": "dipole layers between amorphous silica and largely crystalline hafnia", "design": {"dopant": "Zr", "codopant": "Mg", "share": 50}, "added_cations_1e14_per_cm2": {"Mg": 3.63, "Zr": 3.63}, "method": "Learned potentials made this structure. NEP89 quenched the two films, and PET-MAD relaxed them, and then, with every mass set to 25 u, melted the middle of the stack at 5000 K, held it at 3200 K for 4.5 ps, cooled it to 1400 K in 9 ps and then to 100 K, and relaxed it. r²SCAN at 500 eV (PAW, Γ point, dipole correction) then relaxed it for up to 12 steps, towards 0.12 eV/Å. Atoms tagged 0 stayed where the potentials put them, and those tagged 2 moved as one body. The undoped stacks' and crystalline oxides' values were calculated beforehand in the DFT code, with the same PAW files. A threshold shift is the vacuum step of a blank, which is the same stack with a layer of HfO₂, less this stack's.", "check_against_measurements": "This method missed its check: for six elements, differences between mean shifts were 0.32 V off, where 0.25 was allowed and predicting no change gives 0.44. That supports a large change's direction, and not its size. The other quantities are unchecked. No measured shift was compared for Zr.", "limits": "There is no silicon channel, gate metal or fixed charge, and the layer was put at the interface by hand. The potentials have no explicit long-range electrostatics. PET-MAD's energies favour large dipoles more than r²SCAN's do, so it probably exaggerates differences between layers. The slab's free faces can set its gap. The melt's height is fixed by an assumed volume for each oxide, which the added thickness mostly repeats.", "note": "This is one small glass. Its step scatters from glass to glass by 0.6 to 1.2 V, depending on the layer, so only the mean of many is a prediction. A state's shares are as the DFT code divides it among the atoms, and another division would give other shares.", "zero_of_the_shifts": "The blank only adds HfO₂ to HfO₂, which should shift nothing, yet its vacuum step lies 0.26 ± 0.05 V from that of the stack with no layer, for an unknown cause. So the zero of these shifts is unsure by about that much, and those from the blank were mostly more negative than the measured ones. This layer's mean shift is negative from the blank and positive from the stack with no layer, so the calculation doesn't show which way it moves a threshold.", "threshold_shift_of_all_cells_V": {"mean": -0.186, "standard_error": 0.068, "cells": 127, "mean_from_the_stack_with_no_layer": 0.075}, "r2SCAN": {"vacuum_step_hafnia_less_silica_eV": -0.125, "slab_gap_eV": 2.633, "highest_filled_state_shares": {"O": 0.95, "Si": 0.0, "Hf": 0.05, "Mg": 0.0, "Zr": 0.0}, "lowest_empty_state_shares": {"O": 0.51, "Si": 0.48, "Hf": 0.0, "Mg": 0.0, "Zr": 0.01}, "threshold_shift_V": -0.623, "largest_force_left_eV_per_angstrom": 0.038, "dopants": {"Mg": {"effective_coordination_number": 4.08, "oxygen_bond_angstrom": 1.958, "share_of_its_oxygens_on_Si": 0.56, "share_of_its_oxygens_on_Hf": 0.62}, "Zr": {"effective_coordination_number": 4.77, "oxygen_bond_angstrom": 2.048, "share_of_its_oxygens_on_Si": 0.32, "share_of_its_oxygens_on_Hf": 0.58}}, "Si_O_Si_bridges": 40, "oxygens_on_one_Si": 15, "O_O_bonds": 0}, "structure_from_the_learned_potentials": {"cell_angstrom": [10.5, 10.5, 28.0], "elements": "O Si Si O Si Si O O O O O O O O Si Si O Si O O Si O Si O O O O O O O O O Si Si Si Si O Si O O O O O O O O O Si Si Si O O Si O Si Si Si O O Si O Si O O O O O O O O Si O O O O Hf O Hf Hf O O Hf O O Hf O O O O O O O O O Hf O O O O Hf Hf O Hf Hf Hf O O Hf O Hf O O Hf Hf Hf O Hf O Hf Hf O Hf O O O O O O O O O O O O Hf O O Hf O O Hf Hf O O O O O O O O Mg Mg Zr Zr O Mg O O O Zr O Zr O Mg", "tags": "00111101010010011110101010000111100000111001111110000100010111100000100121211221211121122222111212121221122221222221121211111112212111122221121211111111111111111111", "positions_angstrom": [[3.792, 8.636, 7.479], [7.759, 6.128, 5.746], [9.119, 2.768, 9.073], [2.274, 9.303, 12.17], [10.411, 8.773, 8.712], [2.293, 9.058, 10.629], [2.529, 9.743, 5.55], [3.93, 5.171, 9.644], [0.84, 8.974, 7.353], [9.694, 7.262, 8.931], [9.82, 1.981, 7.882], [0.315, 0.647, 5.862], [9.178, 9.846, 8.725], [5.934, 2.507, 5.456], [5.158, 8.145, 8.22], [8.414, 0.006, 10.01], [7.198, 2.903, 12.479], [3.134, 1.051, 8.979], [2.733, 7.507, 10.214], [5.305, 6.587, 7.838], [1.082, 1.952, 14.256], [7.894, 6.068, 7.357], [3.236, 6.106, 10.802], [7.062, 10.428, 5.41], [10.22, 1.049, 14.104], [6.581, 5.103, 5.298], [7.075, 1.338, 7.608], [5.059, 8.904, 5.173], [7.426, 7.683, 5.337], [5.417, 8.205, 9.827], [0.781, 9.103, 9.998], [6.816, 0.061, 9.727], [5.853, 2.424, 11.701], [0.003, 4.905, 5.885], [1.467, 10.311, 6.635], [2.9, 5.617, 5.679], [6.392, 8.9, 7.478], [5.436, 4.038, 5.763], [6.143, 2.445, 10.062], [2.185, 5.203, 11.623], [8.808, 9.731, 11.341], [0.161, 3.307, 5.732], [8.515, 2.015, 5.559], [4.644, 3.44, 11.975], [6.106, 8.83, 17.453], [2.686, 2.206, 9.949], [5.506, 0.963, 12.281], [7.645, 3.494, 13.948], [6.071, 1.286, 8.911], [7.073, 1.446, 5.989], [10.377, 5.223, 7.484], [4.625, 1.343, 8.187], [3.629, 8.592, 5.843], [8.882, 4.346, 9.241], [6.535, 8.962, 5.839], [9.963, 1.967, 6.262], [4.356, 5.309, 8.103], [2.322, 0.954, 14.576], [9.2, 5.596, 5.164], [5.703, 10.237, 13.334], [3.217, 10.109, 9.767], [5.667, 7.814, 11.391], [8.831, 1.671, 10.167], [1.372, 5.433, 5.211], [4.016, 4.548, 5.092], [2.956, 5.472, 7.304], [5.168, 4.098, 7.378], [2.117, 0.875, 7.708], [1.896, 8.192, 15.092], [3.246, 7.139, 5.271], [9.157, 5.873, 8.337], [6.474, 4.616, 14.275], [4.259, 7.594, 22.908], [9.083, 4.176, 13.669], [0.762, 10.409, 22.863], [4.882, 4.484, 15.692], [4.256, 4.048, 19.28], [0.761, 3.789, 21.373], [4.262, 9.04, 21.386], [3.072, 4.624, 16.849], [6.013, 5.204, 20.892], [2.759, 5.355, 18.713], [9.781, 6.995, 17.445], [2.27, 7.027, 17.548], [4.26, 3.788, 21.375], [7.702, 2.33, 15.139], [7.242, 10.111, 13.882], [6.013, 10.454, 20.902], [0.76, 5.154, 22.848], [7.759, 10.408, 22.863], [7.763, 5.155, 22.848], [2.511, 5.203, 20.892], [7.702, 3.921, 19.255], [4.627, 10.24, 14.54], [2.186, 10.458, 18.604], [7.758, 2.35, 22.904], [0.556, 1.368, 18.981], [7.758, 7.595, 22.907], [4.552, 2.686, 15.153], [6.01, 6.45, 22.478], [4.27, 8.072, 17.532], [4.259, 2.348, 22.906], [0.761, 9.042, 21.388], [9.326, 5.4, 18.664], [7.663, 2.62, 17.447], [2.512, 2.674, 21.091], [9.511, 7.928, 21.097], [7.761, 9.042, 21.387], [9.51, 10.454, 20.907], [5.979, 5.186, 18.869], [6.01, 7.927, 21.095], [2.51, 10.455, 20.904], [9.51, 6.449, 22.478], [9.509, 1.207, 22.487], [2.51, 6.45, 22.478], [0.681, 9.25, 19.353], [0.161, 8.361, 16.187], [0.761, 2.351, 22.903], [9.568, 10.484, 18.604], [6.01, 1.203, 22.485], [7.146, 7.359, 11.85], [3.952, 1.08, 16.062], [1.278, 2.986, 12.972], [6.261, 4.156, 17.139], [0.857, 4.4, 18.923], [4.471, 6.592, 18.937], [9.312, 3.947, 17.325], [9.51, 2.675, 21.093], [4.265, 10.406, 22.86], [7.552, 6.402, 18.646], [4.262, 5.154, 22.849], [2.595, 1.706, 17.513], [8.802, 9.498, 16.754], [9.376, 1.448, 16.921], [6.174, 10.371, 18.757], [9.512, 5.203, 20.891], [6.009, 2.675, 21.092], [7.759, 3.79, 21.374], [2.511, 7.929, 21.096], [3.337, 9.775, 16.971], [8.735, 0.333, 15.13], [2.511, 1.205, 22.486], [7.798, 1.21, 18.867], [0.761, 7.595, 22.907], [9.988, 6.663, 12.321], [0.918, 2.925, 15.54], [9.565, 8.809, 14.452], [5.244, 8.959, 12.425], [0.749, 5.756, 14.829], [4.637, 6.706, 16.123], [5.112, 5.06, 12.894], [7.89, 8.024, 17.701], [0.639, 2.736, 17.461], [2.562, 6.308, 15.52], [5.743, 1.226, 17.288], [2.706, 9.621, 13.964], [4.63, 6.524, 11.687], [0.733, 9.99, 17.095], [3.698, 5.291, 14.201], [0.309, 4.989, 13.146], [4.218, 9.515, 19.261], [8.861, 8.199, 12.625], [7.894, 9.24, 19.28], [2.715, 3.201, 11.568]]}, "structure_after_r2SCAN": {"cell_angstrom": [10.5, 10.5, 28.0], "elements": "O Si Si O Si Si O O O O O O O O Si Si O Si O O Si O Si O O O O O O O O O Si Si Si Si O Si O O O O O O O O O Si Si Si O O Si O Si Si Si O O Si O Si O O O O O O O O Si O O O O Hf O Hf Hf O O Hf O O Hf O O O O O O O O O Hf O O O O Hf Hf O Hf Hf Hf O O Hf O Hf O O Hf Hf Hf O Hf O Hf Hf O Hf O O O O O O O O O O O O Hf O O Hf O O Hf Hf O O O O O O O O Mg Mg Zr Zr O Mg O O O Zr O Zr O Mg", "tags": "00111101010010011110101010000111100000111001111110000100010111100000100121211221211121122222111212121221122221222221121211111112212111122221121211111111111111111111", "positions_angstrom": [[3.792, 8.636, 7.479], [7.759, 6.128, 5.746], [9.136, 2.779, 9.08], [2.334, 9.22, 12.086], [10.384, 8.793, 8.697], [2.281, 9.091, 10.536], [2.529, 9.743, 5.55], [3.938, 5.219, 9.642], [0.84, 8.974, 7.353], [9.695, 7.276, 8.909], [9.82, 1.981, 7.882], [0.315, 0.647, 5.862], [9.139, 9.854, 8.681], [5.934, 2.507, 5.456], [5.158, 8.145, 8.22], [8.396, 0.031, 9.974], [7.209, 3.121, 12.321], [3.137, 1.099, 8.958], [2.704, 7.578, 9.988], [5.305, 6.587, 7.838], [1.057, 2.152, 14.015], [7.894, 6.068, 7.357], [3.206, 6.24, 10.709], [7.062, 10.428, 5.41], [10.216, 1.23, 13.865], [6.581, 5.103, 5.298], [7.075, 1.338, 7.608], [5.059, 8.904, 5.173], [7.426, 7.683, 5.337], [5.436, 8.286, 9.795], [0.749, 9.192, 9.97], [6.794, 0.119, 9.734], [5.865, 2.615, 11.577], [0.003, 4.905, 5.885], [1.467, 10.311, 6.635], [2.9, 5.617, 5.679], [6.392, 8.9, 7.478], [5.436, 4.038, 5.763], [6.186, 2.569, 9.946], [2.136, 5.359, 11.508], [8.787, 9.743, 11.289], [0.161, 3.307, 5.732], [8.515, 2.015, 5.559], [4.662, 3.639, 11.82], [6.093, 9.143, 17.199], [2.698, 2.299, 9.868], [5.497, 1.158, 12.136], [7.637, 3.73, 13.787], [6.07, 1.331, 8.898], [7.073, 1.446, 5.989], [10.377, 5.223, 7.484], [4.625, 1.343, 8.187], [3.629, 8.592, 5.843], [8.887, 4.358, 9.231], [6.535, 8.962, 5.839], [9.963, 1.967, 6.262], [4.356, 5.309, 8.103], [2.33, 1.203, 14.311], [9.2, 5.596, 5.164], [5.722, 10.452, 13.204], [3.216, 10.175, 9.75], [5.664, 7.932, 11.362], [8.857, 1.671, 10.162], [1.372, 5.433, 5.211], [4.016, 4.548, 5.092], [2.956, 5.472, 7.304], [5.168, 4.098, 7.378], [2.117, 0.875, 7.708], [1.89, 8.468, 14.904], [3.246, 7.139, 5.271], [9.157, 5.873, 8.337], [6.481, 4.855, 14.118], [4.239, 7.942, 22.652], [9.08, 4.391, 13.516], [0.742, 10.756, 22.607], [4.826, 4.738, 15.506], [4.228, 4.385, 19.022], [0.741, 4.136, 21.117], [4.242, 9.388, 21.13], [3.022, 4.921, 16.618], [5.993, 5.551, 20.635], [2.731, 5.69, 18.48], [9.788, 7.289, 17.267], [2.232, 7.351, 17.294], [4.24, 4.135, 21.119], [7.687, 2.569, 14.962], [7.241, 10.374, 13.766], [5.993, 10.801, 20.645], [0.74, 5.502, 22.592], [7.739, 10.756, 22.606], [7.743, 5.503, 22.592], [2.491, 5.55, 20.636], [7.689, 4.251, 19.002], [4.62, 10.47, 14.378], [2.179, 10.805, 18.363], [7.738, 2.698, 22.648], [0.554, 1.725, 18.741], [7.738, 7.943, 22.651], [4.523, 2.964, 14.887], [5.99, 6.798, 22.222], [4.26, 8.393, 17.268], [4.239, 2.696, 22.65], [0.741, 9.39, 21.132], [9.307, 5.696, 18.429], [7.666, 2.946, 17.216], [2.492, 3.021, 20.835], [9.491, 8.275, 20.84], [7.741, 9.389, 21.131], [9.49, 10.802, 20.65], [5.959, 5.521, 18.622], [5.99, 8.275, 20.839], [2.49, 10.802, 20.648], [9.49, 6.796, 22.222], [9.489, 1.554, 22.231], [2.49, 6.798, 22.222], [0.668, 9.584, 19.084], [0.212, 8.646, 16.065], [0.741, 2.698, 22.647], [9.558, 10.828, 18.385], [5.99, 1.55, 22.229], [7.093, 7.364, 11.841], [3.952, 1.369, 15.836], [1.233, 3.146, 12.707], [6.229, 4.444, 16.916], [0.835, 4.721, 18.672], [4.448, 6.924, 18.674], [9.302, 4.261, 17.066], [9.49, 3.023, 20.836], [4.245, 10.754, 22.604], [7.53, 6.711, 18.372], [4.242, 5.502, 22.592], [2.58, 2.031, 17.241], [8.826, 9.792, 16.576], [9.386, 1.759, 16.696], [6.153, 10.688, 18.513], [9.491, 5.55, 20.635], [5.989, 3.022, 20.836], [7.739, 4.137, 21.118], [2.491, 8.276, 20.84], [3.302, 10.084, 16.728], [8.752, 0.585, 14.96], [2.49, 1.553, 22.23], [7.771, 1.537, 18.617], [0.741, 7.942, 22.651], [10.008, 6.782, 12.138], [0.875, 3.184, 15.246], [9.565, 8.974, 14.321], [5.31, 9.15, 12.32], [0.743, 6.002, 14.655], [4.619, 6.992, 15.884], [5.148, 5.252, 12.737], [7.876, 8.339, 17.472], [0.635, 3.052, 17.201], [2.555, 6.594, 15.277], [5.696, 1.523, 17.052], [2.719, 9.851, 13.807], [4.542, 6.722, 11.614], [0.73, 10.358, 16.842], [3.682, 5.533, 13.984], [0.338, 5.136, 13.013], [4.201, 9.844, 19.001], [8.851, 8.24, 12.582], [7.874, 9.57, 19.032], [2.739, 3.377, 11.427]]}, "run_times": ["melt and quench of 2 cells with the learned potential PET-MAD, 64 runs (164 atoms): 2,145 to 4,724 s each on 4 vCPUs (AMD EPYC, Intel Xeon).", "r²SCAN relaxation, 127 runs (164 atoms): 98 to 1,416 s each on 16 vCPUs (AMD EPYC, Intel Xeon).", "HSE06 single point, 4 runs (164 atoms): 370 to 740 s each on 16 vCPUs (AMD EPYC, Intel Xeon)."]}